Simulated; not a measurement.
{"material": "amorphous Bi₅₇Ta₂₁Hf₁₃Zn₉ oxide", "family": "optical oxide films and glasses", "design": {"base": "Bi", "second": "Ta", "second_percent": 21, "third": "Zn", "third_percent": 9, "fourth": "Hf", "fourth_percent": 13}, "nominal_atomic_percent": {"Bi": 20.88, "Hf": 4.76, "O": 63.37, "Ta": 7.69, "Zn": 3.3}, "method": "One cell of this glass, which learned potentials quenched from the melt and DFT then relaxed. One cell's values scatter about the glass's. Springs kept the hot anions from pairing. So fast a quench leaves more disorder than a real glass has, and the composition may really crystallise or unmix. VASP then calculated the cells in r²SCAN+rVV10 at one k-point, without spin. A cell counts as relaxed if no force is over 0.15 eV/Å. A learned potential proposes how the ions follow a strain or a field, and directions in which it slides are pinned. That can leave one cell's modulus a fifth too high. The moduli are Voigt's averages, an upper bound. Neighbours are counted within 1.32 times the cation's usual distance to its three nearest anions, and their means are over the cations. The mean bond length averages each kind of bond's median. The formation energy is from the elements' crystals and molecules, whose runs had their own cutoff and k-meshes, with no correction. The electrons' responses are plain r²SCAN's. The spectrum is of independent electrons on a finer mesh, with the empty bands raised by HSE06's shift. Tauc's line is fitted where α is 30,000 to 200,000 per cm, and no gap is given where it ends well below the cells' lowest transitions. The index is at 633 nm, from ε∞ in a finite field, with that spectrum's dispersion.", "check_against_measurements": {"summary": "Against measurements on dense films and bulk glasses of oxides and oxynitrides, this method's mean error, and its root-mean-square error in a change, were: density 1% low and 5% (45 cases); Young's modulus 18% low and 21% (29 cases); index 1% high and 3% (34 cases); dielectric constant κ 3% low and 37% (76 cases); Tauc gap 13% low and 23% (31 cases, and 1 with no value). Over amorphous materials of all sorts, they were 1% high and 2% for 50 bond lengths, and 1% high and 13% for 53 coordination numbers. No formation energy or thermal conductivity was compared.", "properties": {"density": {"bar": "met", "least_change_taken_as_resolved": "12%"}, "Young's modulus": {"bar": "missed, with an error in a change of 21% (23% among films), against a bar of 11% and 64% for predicting no change", "least_change_taken_as_resolved": "26%"}, "refractive index": {"bar": "missed, with an error in a change of 4.1% among films, against a bar of 3.5% and 19% for predicting no change", "least_change_taken_as_resolved": "7%"}, "dielectric constant κ": {"bar": "missed, with an error in a change of 37% (45% among films), against a bar of 15% and 90% for predicting no change", "least_change_taken_as_resolved": "57%"}, "Tauc gap": {"bar": "missed, with an error in a change of 23%, against a bar of 9% and 39% for predicting no change", "least_change_taken_as_resolved": "26%"}, "mean bond length": {"bar": "missed, with an error in a change of 2.7% among films, against a bar of 2% and 22% for predicting no change", "least_change_taken_as_resolved": "4%"}, "mean coordination number": {"bar": "missed, with an error in a change of 13% (15% among films), against a bar of 10% and 69% for predicting no change", "least_change_taken_as_resolved": "17%"}}}, "atoms_in_the_cell": {"Bi": 21, "Hf": 5, "O": 62, "Ta": 7, "Zn": 3}, "density_g_per_cm3": 8.432, "youngs_modulus_gpa": 71.969, "mean_coordination": 5.417, "mean_bond_length_angstrom": 2.181, "formation_energy_ev_per_atom": -2.145, "bulk_modulus_gpa": 55.484, "shear_modulus_gpa": 28.029, "failures": [], "structure_from_the_learned_potential": {"cubic_cell_side_angstrom": 11.619, "positions_angstrom": {"Bi": [[2.591, 3.554, 4.927], [6.526, 2.662, 3.925], [0.578, 1.48, 2.837], [8.778, 10.524, 9.373], [9.352, 8.168, 2.502], [2.501, 6.841, 9.848], [1.386, 6.05, 2.833], [11.259, 1.431, 10.405], [1.59, 9.672, 5.147], [9.593, 10.917, 4.645], [6.287, 9.039, 0.083], [10.265, 4.332, 0.868], [10.944, 4.885, 8.59], [10.152, 4.086, 5.079], [4.018, 2.672, 1.192], [6.946, 7.715, 8.272], [10.285, 7.62, 10.62], [0.832, 10.056, 8.986], [5.276, 8.018, 4.79], [0.205, 1.316, 6.54], [10.199, 7.855, 6.673]], "Hf": [[6.507, 10.828, 6.396], [5.382, 3.893, 9.871], [0.101, 10.19, 1.037], [8.188, 2.291, 7.746], [7.56, 2.058, 10.978]], "O": [[6.151, 6.413, 5.975], [5.36, 8.985, 6.627], [8.691, 5.619, 1.145], [9.999, 10.303, 2.581], [6.465, 7.137, 1.067], [3.494, 10.439, 3.822], [1.126, 11.053, 2.675], [4.996, 10.305, 1.642], [7.943, 0.598, 6.839], [5.436, 0.867, 5.559], [5.137, 3.819, 5.01], [7.264, 3.709, 6.626], [5.032, 5.048, 11.542], [4.623, 3.269, 7.804], [3.009, 7.797, 8.006], [2.936, 0.801, 1.239], [2.541, 1.895, 7.295], [6.357, 4.248, 2.349], [3.135, 7.855, 5.296], [7.581, 0.059, 11.394], [2.15, 9.417, 1.061], [3.372, 4.779, 9.438], [10.357, 9.227, 8.916], [10.86, 0.547, 1.255], [1.255, 5.849, 8.187], [9.181, 2.098, 9.578], [0.695, 8.048, 6.527], [0.903, 2.989, 9.334], [8.841, 1.99, 0.891], [6.641, 9.925, 4.584], [5.707, 2.346, 0.027], [11.132, 5.169, 2.68], [1.396, 5.846, 4.946], [5.284, 8.534, 9.23], [2.351, 4.183, 2.862], [10.699, 1.17, 4.31], [7.882, 8.661, 10.128], [3.66, 2.283, 10.115], [11.212, 8.236, 1.477], [0.733, 8.076, 10.136], [7.794, 9.625, 7.506], [0.449, 3.363, 5.287], [2.213, 1.44, 4.432], [4.918, 1.744, 2.945], [11.183, 0.423, 8.577], [5.996, 5.326, 8.551], [9.797, 6.646, 8.754], [9.998, 8.556, 4.545], [11.4, 10.766, 5.954], [7.913, 0.39, 2.864], [0.677, 11.068, 10.866], [7.748, 9.672, 1.538], [3.094, 10.023, 9.689], [9.837, 10.31, 11.551], [9.968, 2.793, 6.829], [7.364, 4.218, 10.927], [10.44, 5.682, 6.387], [2.713, 10.289, 6.831], [5.147, 11.245, 7.93], [3.632, 5.421, 6.588], [6.66, 2.372, 9.104], [11.154, 5.441, 10.872]], "Ta": [[5.608, 4.727, 6.71], [2.708, 3.096, 8.816], [8.912, 11.609, 1.244], [6.715, 5.271, 0.838], [3.154, 10.682, 1.936], [4.017, 9.653, 8.179], [2.21, 6.656, 6.505]], "Zn": [[6.497, 10.668, 2.825], [4.493, 1.369, 7.227], [3.961, 0.631, 4.367]]}}, "structure_relaxed_by_dft": {"cubic_cell_side_angstrom": 11.507, "positions_angstrom": {"Bi": [[2.492, 3.648, 4.847], [6.572, 2.272, 3.954], [0.597, 1.534, 2.877], [8.779, 10.469, 9.201], [9.216, 8.035, 2.502], [2.455, 6.742, 9.909], [1.245, 6.219, 2.895], [11.068, 1.398, 10.434], [1.636, 9.596, 5.131], [9.545, 10.642, 4.689], [6.21, 8.998, 0.023], [10.19, 4.367, 0.939], [10.874, 4.754, 8.536], [9.951, 4.167, 4.94], [4.016, 2.837, 1.335], [7.019, 7.523, 8.142], [10.19, 7.597, 10.527], [0.932, 10.092, 8.934], [5.236, 7.832, 4.621], [0.17, 1.367, 6.323], [10.158, 7.813, 6.69]], "Hf": [[6.567, 10.571, 6.264], [5.347, 4.1, 9.718], [0.093, 10.132, 1.1], [8.182, 2.224, 7.634], [7.369, 2.09, 10.866]], "O": [[6.182, 6.173, 5.653], [5.391, 8.765, 6.531], [8.588, 5.689, 1.048], [9.855, 10.182, 2.546], [6.402, 7.236, 1.326], [3.529, 10.351, 3.816], [1.107, 10.939, 2.757], [4.933, 10.274, 1.555], [7.978, 0.494, 6.806], [5.734, 0.674, 5.223], [5.037, 3.488, 4.974], [7.236, 3.566, 6.485], [5.151, 5.582, 11.108], [4.488, 3.287, 7.806], [3.111, 7.605, 8.026], [2.801, 0.95, 1.34], [3.022, 1.273, 8.835], [6.013, 4.212, 2.075], [3.081, 7.762, 5.278], [7.414, 0.09, 11.256], [2.129, 9.367, 1.108], [3.294, 4.281, 9.874], [10.372, 9.133, 8.798], [10.684, 0.606, 1.364], [1.355, 5.719, 8.263], [8.985, 2.23, 9.54], [0.783, 7.977, 6.603], [1.728, 3.253, 6.931], [8.584, 2.018, 0.948], [6.726, 9.541, 4.463], [5.301, 2.424, 11.146], [10.789, 5.424, 2.772], [1.332, 5.73, 5.012], [5.383, 8.359, 9.151], [2.159, 4.382, 2.559], [10.575, 1.029, 4.34], [7.895, 8.518, 10.006], [0.854, 2.936, 9.54], [11.068, 8.165, 1.416], [0.815, 8.081, 10.074], [7.953, 9.424, 7.267], [0.287, 3.225, 4.685], [2.162, 1.361, 4.648], [4.91, 1.595, 2.845], [10.889, 0.399, 8.578], [6.016, 5.332, 8.288], [9.686, 6.532, 8.692], [10.117, 8.394, 4.47], [11.279, 10.567, 6.031], [7.741, 0.387, 2.904], [0.767, 11.052, 10.868], [7.696, 9.643, 1.461], [3.198, 9.815, 9.664], [9.765, 10.368, 11.361], [9.934, 2.793, 6.71], [7.232, 4.193, 10.82], [10.432, 5.59, 6.375], [2.789, 10.169, 6.838], [5.342, 10.978, 7.875], [3.657, 5.337, 6.405], [6.521, 2.22, 8.908], [11.1, 5.427, 10.834]], "Ta": [[5.543, 4.569, 6.487], [2.515, 3.025, 8.625], [8.748, 0.011, 1.257], [6.626, 5.409, 0.808], [3.113, 10.68, 1.95], [4.087, 9.439, 8.129], [2.202, 6.578, 6.53]], "Zn": [[6.378, 10.488, 2.826], [4.902, 1.271, 8.347], [3.943, 0.657, 4.515]]}}, "run_times": ["melt and quench on the learned potential PET-MAD-S 1.6 (with VASP's single points, to correct its pressure), 6 runs (96 to 104 atoms): 7,603 to 8,565 s each on 4 vCPUs (AMD EPYC).", "r²SCAN+rVV10 relaxation in VASP, 6 runs (96 to 104 atoms): 1,681 to 9,406 s each on 16 vCPUs (AMD EPYC).", "r²SCAN response to a field in VASP, 4 runs (96 to 104 atoms): 2,446 to 8,877 s each on 16 vCPUs (AMD EPYC, Intel Xeon).", "r²SCAN response to a field in VASP (again, by damped steps, as the Born charges had missed their sum rule), with no result, 2 runs: 3,997 to 4,661 s each on 16 vCPUs (AMD EPYC).", "r²SCAN+rVV10 elastic constants in VASP, 6 runs (96 to 104 atoms): 2,183 to 3,356 s each on 16 vCPUs (AMD EPYC).", "HSE06 levels in VASP, 4 runs (96 to 104 atoms): 213 to 556 s each on 16 vCPUs (AMD EPYC).", "r²SCAN optical spectrum in VASP, 4 runs (96 to 104 atoms): 647 to 1,094 s each on 16 vCPUs (AMD EPYC).", "r²SCAN response to a field in VASP (again, by damped steps, as the Born charges had missed their sum rule), 2 runs (96 to 100 atoms): 2,701 to 3,580 s each on 16 vCPUs (AMD EPYC).", "r²SCAN+rVV10 force constants in VASP, 2 runs (96 to 100 atoms): 1,485 to 1,803 s each on 16 vCPUs (AMD EPYC)."]}